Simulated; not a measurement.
{"formula": "Ni2ZrSn", "space_group": "Fm-3m", "property": "relaxed structure and ground state", "method": {"name": "vdW-DF3-opt2", "program": "VASP 6.6.1", "in_general": "The crystal is relaxed with density functional theory in VASP, a plane-wave PAW code, using vdW-DF3-opt2, a nonlocal van der Waals functional, with spin. DFT starts from a learned potential's guess (PET-MAD or PET-OMat) where that lies near the starting structure, and from the starting structure too where the guess goes far. A few collinear magnetic orders are tried wherever a moment survives, and the relaxation keeps the starting symmetry unless such an order lowers it. All this is at 0 K, for perfectly ordered crystals, without zero-point energy, spin–orbit coupling or a Hubbard U. VASP gives the energies, forces and stresses, and our own optimiser moves the atoms and the cell, with the stress corrected for the finite cutoff."}, "values": {"volume_Å3_per_atom": 15.4, "density_g_per_cm3": 8.82, "formation_energy_eV_per_atom": -0.537, "band_gap_eV": 0.0, "magnetic_order": "none"}, "structure": {"cell": {"a": 6.269}, "sites": [["Ni", "8c", 0.25, 0.25, 0.25], ["Zr", "4a", 0, 0, 0], ["Sn", "4b", 0.5, 0.5, 0.5]], "relaxed_in": "vdW-DF3-opt2", "starting_structure": "a measured one from the Crystallography Open Database", "before_relaxation": {"space_group": "Fm-3m", "cell": {"a": 6.276}, "sites": [["Ni", "8c", 0.25, 0.25, 0.25], ["Zr", "4a", 0, 0, 0], ["Sn", "4b", 0.5, 0.5, 0.5]]}}, "measured": ["Measured at an unlisted temperature: a = 6.276 Å (Journal of Magnetism and Magnetic Materials 30, 374, 1983; COD 1539558). The relaxed volume is 0.3% smaller."], "notes_on_the_results": {"notes": ["Relaxed Ni₂ZrSn: space group Fm-3m, 4 atoms in the primitive cell, 15.40 Å³ per atom, 8.82 g/cm³", "Neighbours: Ni has 4 Zr at 2.71 Å, 4 Sn at 2.71 Å and 6 Ni at 3.13 Å. Zr has 8 Ni at 2.71 Å and 6 Sn at 3.13 Å. Sn has 8 Ni at 2.71 Å and 6 Zr at 3.13 Å.", "Formation energy: −0.537 eV per atom, from ferromagnetic fcc Ni (space group Fm-3m), hcp Zr (space group P6_3/mmc) and white Sn (space group I4_1/amd; vdW-DF3-opt2 puts this form 13 meV per atom lower than grey Sn).", "Magnetism: no moments. No lower state came from starting with parallel spins.", "Band gap (vdW-DF3-opt2): none, so it is a metal. The density of states at the Fermi level, averaged over about 0.1 eV, is 0.54 per eV per atom."]}, "run_times": {"this_calculation": ["VASP, vdW-DF3-opt2 single point, 4 runs (4 atoms, light settings): from 25 s (7×7×7 k-mesh) to 45 s (7×7×7 k-mesh, spin-polarised) on 16 vCPUs, summing to 2.3 min.", "The learned potential PET-OMat, finite-difference Hessian to precondition DFT's relaxation, 2 runs (4 atoms): 9 to 10 s each on 4 vCPUs (Intel Xeon).", "VASP, vdW-DF3-opt2 relaxation, 2 runs (4 atoms): 81 s (7×7×7 k-mesh, 3 steps) and 3.2 min (12×12×12 k-mesh, 4 steps) on 16 vCPUs (AMD EPYC).", "VASP, vdW-DF3-opt2 single point with band energies (4 atoms, 9×9×9 k-mesh, bands at 72 k-points): 52 s on 16 vCPUs (Intel Xeon).", "Together these used 2.1 vCPU-hours."]}}